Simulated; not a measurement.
{"material": "amorphous Mg₀.₆Y₀.₄O₁.₂ on GaN", "family": "amorphous insulators on GaN and silicon carbide", "design": {"channel": "GaN", "host": "Mg", "guest": "Y", "share": 0.4, "nitrogen": 0}, "what": "one cell of amorphous Mg₀.₆Y₀.₄O₁.₂", "formula": "Mg30Y20O60", "method": "Quenched from the melt with the learned potential PET-MAD, which also gave the vibrations, and relaxed with its cell in r²SCAN (our DFT code). The gap with vibrations is from one snapshot, so its difference from the gap at rest is noisy. A gap is at Γ. It passes over one filled level for every 20 anions, and up to as many empty ones that are spread over fewer than ten atoms. The optical permittivity is from r²SCAN in VASP.", "check_against_measurements": {"summary": "Barriers for holes were compared with 18 photoemission values from three groups, mostly of simple oxides on GaN. A change of insulator within one group's values was 0.63 eV off, against 1.03 eV for predicting no change, but among the metal oxides alone it was hardly better than predicting no change. Barriers for electrons failed the same check (1.6 eV off, no better than no change), and oxynitrides, the interface's own dipole and the other properties are unchecked.", "properties": {"barrier for holes": {"bar": "missed, with an error in a change of 0.63 eV, where 0.5 was allowed and predicting no change gives 1.03", "least_change_taken_as_resolved": "0.65 eV"}}, "failed": {"barrier for electrons": "an error in a change of 1.63 eV, against a bar of 0.50 and 1.60 for predicting no change"}}, "caveats": ["The hybrid's gaps of these glasses can miss those of real films by about 2 eV either way. Silica's is 9.9 eV against a measured 8.9 (Afanas'ev and Stesmans, 2000), and MgO's barriers on GaN are 2.3 eV for holes and 0.1 for electrons, against a measured 1.2 and 2.8 (Supardan and colleagues, 2019)."], "caution": "Some of these results are doubtful; see the notes after them.", "quench_ps": 13.8, "partly_crystallised": false, "density_g_cm3": 3.993, "optical_permittivity_zz": 3.301, "gap_ev": {"r2scan": 3.991, "hse06": 4.95, "dielectric_dependent_pbe0": 6.167, "dielectric_dependent_pbe0_with_vibrations": 6.01}, "cations": {"Mg": {"anions_around": 4.667, "median_bond_angstrom": 2.019}, "Y": {"anions_around": 6.4, "median_bond_angstrom": 2.288}}, "largest_force_left_ev_angstrom": 0.045, "structure_from_learned_potential": {"lattice_angstrom": [[11.349, 0.0, 0.0], [0.0, 11.349, 0.0], [0.0, 0.0, 11.349]], "sites_fractional": [["O", 0.8887, 0.0853, 0.9242], ["Y", 0.8047, 0.0363, 0.1049], ["O", 0.758, 0.5663, 0.4191], ["O", 0.7866, 0.1651, 0.6948], ["O", 0.3058, 0.0143, 0.6004], ["Y", 0.3661, 0.4232, 0.7065], ["Mg", 0.1058, 0.5485, 0.1408], ["Y", 0.0671, 0.1155, 0.0193], ["Mg", 0.4976, 0.2382, 0.4818], ["O", 0.2646, 0.5098, 0.5304], ["Mg", 0.8694, 0.3106, 0.7653], ["O", 0.4228, 0.5634, 0.869], ["O", 0.4306, 0.0462, 0.1013], ["O", 0.3905, 0.7907, 0.5592], ["O", 0.2376, 0.7232, 0.752], ["Y", 0.312, 0.1061, 0.2503], ["Mg", 0.2357, 0.1468, 0.5081], ["O", 0.9469, 0.6389, 0.7064], ["Y", 0.2201, 0.6101, 0.9145], ["O", 0.213, 0.4628, 0.2829], ["Mg", 0.1357, 0.6041, 0.3769], ["Mg", 0.2399, 0.37, 0.4316], ["Mg", 0.6933, 0.774, 0.7743], ["O", 0.9841, 0.4204, 0.1492], ["O", 0.624, 0.3972, 0.9424], ["O", 0.2849, 0.6971, 0.3345], ["Y", 0.2882, 0.9183, 0.0228], ["Mg", 0.5238, 0.9387, 0.9083], ["O", 0.0949, 0.747, 0.5124], ["O", 0.3516, 0.2366, 0.3957], ["Y", 0.7227, 0.0687, 0.46], ["Mg", 0.5048, 0.6845, 0.9668], ["O", 0.1937, 0.2132, 0.1407], ["O", 0.12, 0.2624, 0.9144], ["O", 0.5306, 0.7863, 0.8246], ["Y", 0.6365, 0.5168, 0.7773], ["O", 0.5068, 0.4714, 0.3505], ["Mg", 0.8989, 0.5915, 0.8724], ["O", 0.0035, 0.2688, 0.6646], ["O", 0.4109, 0.9525, 0.3446], ["Mg", 0.8403, 0.5434, 0.5793], ["O", 0.8902, 0.4129, 0.9005], ["O", 0.4639, 0.5717, 0.1185], ["O", 0.9054, 0.854, 0.0104], ["Y", 0.0386, 0.8074, 0.132], ["Mg", 0.9842, 0.3118, 0.5002], ["Mg", 0.4162, 0.7122, 0.7171], ["Mg", 0.3837, 0.4317, 0.2266], ["O", 0.5499, 0.0795, 0.5571], ["O", 0.4208, 0.3181, 0.107], ["O", 0.5576, 0.7278, 0.367], ["Mg", 0.8966, 0.5271, 0.3006], ["O", 0.5099, 0.3057, 0.6466], ["Mg", 0.1439, 0.2981, 0.7513], ["Mg", 0.347, 0.6937, 0.1739], ["O", 0.806, 0.8983, 0.7627], ["O", 0.2177, 0.4612, 0.0343], ["Y", 0.5459, 0.9089, 0.2055], ["Y", 0.2429, 0.8553, 0.4371], ["O", 0.7463, 0.4531, 0.2225], ["O", 0.9332, 0.9241, 0.2481], ["Y", 0.5346, 0.2009, 0.0043], ["Y", 0.4232, 0.1387, 0.7285], ["Mg", 0.2703, 0.2987, 0.0074], ["Mg", 0.7542, 0.7835, 0.0211], ["O", 0.6579, 0.9308, 0.0202], ["O", 0.727, 0.6543, 0.9036], ["O", 0.782, 0.8588, 0.4773], ["O", 0.7629, 0.4169, 0.6724], ["O", 0.1798, 0.4696, 0.7744], ["Y", 0.7988, 0.3547, 0.0678], ["O", 0.9899, 0.4902, 0.4786], ["Mg", 0.4616, 0.4432, 0.9905], ["Y", 0.0165, 0.0809, 0.3196], ["O", 0.0188, 0.6497, 0.2538], ["O", 0.1218, 0.9484, 0.9124], ["Y", 0.2085, 0.9159, 0.7386], ["O", 0.183, 0.0305, 0.3915], ["O", 0.2678, 0.2592, 0.6384], ["O", 0.4438, 0.8041, 0.0749], ["Y", 0.1196, 0.5934, 0.6361], ["Mg", 0.6722, 0.4108, 0.3773], ["O", 0.7238, 0.6704, 0.6448], ["O", 0.699, 0.9995, 0.2832], ["Mg", 0.6757, 0.2747, 0.6271], ["O", 0.7012, 0.1952, 0.0878], ["Mg", 0.1019, 0.3257, 0.23], ["O", 0.3582, 0.9799, 0.8498], ["O", 0.9457, 0.1675, 0.1626], ["O", 0.3878, 0.2873, 0.8697], ["O", 0.9069, 0.1298, 0.4723], ["O", 0.717, 0.7568, 0.1846], ["Mg", 0.7449, 0.0576, 0.8205], ["Mg", 0.0499, 0.4156, 0.969], ["Mg", 0.9425, 0.1086, 0.6419], ["Mg", 0.6827, 0.7114, 0.4858], ["O", 0.1616, 0.9766, 0.1532], ["Mg", 0.9511, 0.9323, 0.8623], ["O", 0.5764, 0.0921, 0.8431], ["Y", 0.6211, 0.6015, 0.2344], ["O", 0.1065, 0.2614, 0.3947], ["O", 0.4886, 0.567, 0.6433], ["Y", 0.9132, 0.8133, 0.6128], ["Y", 0.4221, 0.6157, 0.4623], ["Mg", 0.4527, 0.9486, 0.5161], ["O", 0.0226, 0.959, 0.6833], ["O", 0.6688, 0.2607, 0.452], ["Mg", 0.7958, 0.85, 0.3065], ["O", 0.2161, 0.7331, 0.0713], ["O", 0.0351, 0.6023, 0.9757]]}, "structure_after_r2scan": {"lattice_angstrom": [[11.562, 0.024, 0.183], [0.024, 11.246, 0.325], [0.183, 0.325, 11.103]], "sites_fractional": [["O", 0.8879, 0.1046, 0.885], ["Y", 0.7936, 0.039, 0.1104], ["O", 0.7724, 0.5645, 0.4348], ["O", 0.7724, 0.1003, 0.6572], ["O", 0.3024, 0.0291, 0.5969], ["Y", 0.354, 0.4321, 0.7102], ["Mg", 0.0707, 0.5544, 0.127], ["Y", 0.0594, 0.107, 0.0093], ["Mg", 0.507, 0.2701, 0.4756], ["O", 0.262, 0.5269, 0.5316], ["Mg", 0.8756, 0.2764, 0.7977], ["O", 0.3991, 0.5738, 0.8765], ["O", 0.4332, 0.04, 0.0874], ["O", 0.3908, 0.8023, 0.5553], ["O", 0.2304, 0.725, 0.7455], ["Y", 0.3315, 0.1241, 0.237], ["Mg", 0.239, 0.1588, 0.4932], ["O", 0.9367, 0.6286, 0.7079], ["Y", 0.2098, 0.618, 0.9137], ["O", 0.2479, 0.4793, 0.2871], ["Mg", 0.1549, 0.6135, 0.3679], ["Mg", 0.2485, 0.3812, 0.4468], ["Mg", 0.6886, 0.7516, 0.7803], ["O", 0.9866, 0.4177, 0.2049], ["O", 0.5873, 0.3935, 0.9241], ["O", 0.294, 0.7167, 0.3276], ["Y", 0.2903, 0.9126, 0.0254], ["Mg", 0.5192, 0.9433, 0.9055], ["O", 0.0953, 0.7541, 0.5074], ["O", 0.3681, 0.2586, 0.3794], ["Y", 0.7298, 0.0759, 0.4618], ["Mg", 0.5164, 0.6776, 0.9623], ["O", 0.1767, 0.2047, 0.148], ["O", 0.1203, 0.2548, 0.905], ["O", 0.53, 0.7922, 0.8176], ["Y", 0.6186, 0.4775, 0.7486], ["O", 0.5218, 0.468, 0.3694], ["Mg", 0.8748, 0.5805, 0.88], ["O", 0.9973, 0.2546, 0.6676], ["O", 0.4168, 0.9663, 0.3425], ["Mg", 0.8446, 0.5237, 0.5975], ["O", 0.892, 0.3993, 0.9186], ["O", 0.4709, 0.5557, 0.125], ["O", 0.9093, 0.8893, 0.0246], ["Y", 0.0361, 0.8231, 0.1478], ["Mg", 0.9891, 0.308, 0.4961], ["Mg", 0.4132, 0.7177, 0.7188], ["Mg", 0.4094, 0.4086, 0.2505], ["O", 0.5408, 0.0992, 0.5585], ["O", 0.4053, 0.3022, 0.1129], ["O", 0.5694, 0.7271, 0.3639], ["Mg", 0.9113, 0.5283, 0.3263], ["O", 0.5156, 0.3261, 0.6512], ["Mg", 0.1401, 0.2916, 0.7354], ["Mg", 0.3401, 0.6655, 0.168], ["O", 0.8139, 0.8639, 0.787], ["O", 0.191, 0.4514, 0.0412], ["Y", 0.5424, 0.8985, 0.212], ["Y", 0.2477, 0.8668, 0.4319], ["O", 0.752, 0.4606, 0.229], ["O", 0.9346, 0.9352, 0.2686], ["Y", 0.5423, 0.2099, 0.9927], ["Y", 0.4157, 0.1453, 0.7246], ["Mg", 0.2582, 0.292, 0.005], ["Mg", 0.7647, 0.8011, 0.0079], ["O", 0.667, 0.948, 0.9931], ["O", 0.7123, 0.6533, 0.9341], ["O", 0.7755, 0.8497, 0.4905], ["O", 0.7674, 0.3757, 0.6873], ["O", 0.1644, 0.4658, 0.7789], ["Y", 0.8331, 0.34, 0.1062], ["O", 0.9954, 0.4867, 0.4942], ["Mg", 0.4421, 0.4445, 0.996], ["Y", 0.0336, 0.0997, 0.3025], ["O", 0.0244, 0.6534, 0.2593], ["O", 0.1226, 0.9483, 0.9078], ["Y", 0.207, 0.918, 0.7339], ["O", 0.1952, 0.0443, 0.3782], ["O", 0.2694, 0.2783, 0.6189], ["O", 0.4477, 0.7933, 0.0762], ["Y", 0.1092, 0.5944, 0.6314], ["Mg", 0.6871, 0.4216, 0.3928], ["O", 0.7123, 0.6372, 0.6609], ["O", 0.6904, 0.9965, 0.2837], ["Mg", 0.6672, 0.2366, 0.643], ["O", 0.7, 0.2052, 0.0866], ["Mg", 0.1422, 0.3525, 0.2289], ["O", 0.357, 0.9781, 0.8438], ["O", 0.9315, 0.1685, 0.1426], ["O", 0.3698, 0.2867, 0.8639], ["O", 0.9166, 0.1423, 0.4548], ["O", 0.7253, 0.7709, 0.1803], ["Mg", 0.7376, 0.0299, 0.8215], ["Mg", 0.0601, 0.4185, 0.9293], ["Mg", 0.9388, 0.1005, 0.6309], ["Mg", 0.6828, 0.699, 0.497], ["O", 0.1582, 0.9725, 0.1496], ["Mg", 0.9546, 0.9359, 0.8558], ["O", 0.5758, 0.1073, 0.8265], ["Y", 0.6313, 0.6053, 0.2204], ["O", 0.1257, 0.2725, 0.4001], ["O", 0.4759, 0.5741, 0.6409], ["Y", 0.9144, 0.8095, 0.6148], ["Y", 0.4233, 0.627, 0.457], ["Mg", 0.4504, 0.9662, 0.5162], ["O", 0.0216, 0.9529, 0.6788], ["O", 0.6786, 0.2638, 0.4566], ["Mg", 0.7924, 0.8525, 0.3147], ["O", 0.2098, 0.7268, 0.071], ["O", 0.0186, 0.6014, 0.9652]]}, "notes_on_the_results": {"known_limit": "Against 12 measured cases on GaN and SiC, ten of this method's conduction edges were within about 0.8 eV, as often high as low. MgO's was about 3 eV too low, and that of an oxide of Al and Ti 1.5 eV too high. So a change in the barrier for electrons between insulators was no better than predicting none. "}, "run_times": ["r²SCAN and HSE06 on the channel's crystal in our DFT code (4 atoms): 11 s on 16 vCPUs (Intel Xeon).", "melt, quench and vibrations of the glass with PET-MAD, 6 runs (110 atoms): 3,032 to 3,095 s each on 4 vCPUs (AMD EPYC).", "r²SCAN relaxation of the glass in our DFT code, 6 runs (110 atoms): 83 to 278 s each on 16 vCPUs (AMD EPYC, Intel Xeon).", "levels of the glass in our DFT code, once with HSE06 and twice with dielectric-dependent PBE0, 6 runs (110 atoms): 227 to 669 s each on 16 vCPUs (AMD EPYC, Intel Xeon).", "melt and quench of the insulator on the channel with PET-MAD, 10 runs (298 atoms): 686 to 2,311 s each on 16 vCPUs (AMD EPYC, Intel Xeon).", "r²SCAN relaxation of the stack in our DFT code, 10 runs (388 atoms): 307 to 519 s each on 16 vCPUs (AMD EPYC, Intel Xeon)."]}